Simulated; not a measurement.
{"material": "amorphous Hf₀.₈Ga₀.₂O₁.₉ on InAlAs₂", "family": "amorphous insulators on silicon, germanium and other cubic channels", "design": {"channel": "InAlAs2", "host": "Hf", "guest": "Ga", "share": 0.2, "nitrogen": 0}, "what": "one periodic stack of amorphous Hf₀.₈Ga₀.₂O₁.₉ and InAlAs₂(001), with two interfaces", "formula": "Al24Ga10Hf40In24As40O107", "method": "A stack is periodic, with two abrupt interfaces on InAlAs₂(001), and has no native oxide, interlayer, hydrogen or fixed charge. Both of the channel's faces end in Al and In. The insulator has just enough extra anions to take the electrons of the faces' cut bonds. The channel is an unstrained, ordered cell of eight atoms, and not a random alloy. The insulator was melted and quenched between the faces by the learned potential PET-MAD, with every mass set to 25 u, under restraints that keep the channel whole, its back bonds free of anions, the anions apart and the film unpolarised. Then r²SCAN relaxed it for up to about eight steps at one k-point, with the channel's inner planes held, and lined up the two sides by the potentials at their atoms. The insulator's edges are medians over 6 cells of the glass alone, which PET-MAD quenched and r²SCAN relaxed. They are from PBE0 with 1/ε∞ of exact exchange, in one snapshot of PET-MAD's zero-point and 300 K vibrations. The channel's edges are HSE06's at r²SCAN's lattice, with the valence edge raised as spin–orbit coupling raises r²SCAN's. The code is our DFT code, but for the channel's lattice and spin–orbit shift and the glass's ε∞, which are VASP's.", "check_against_measurements": {"summary": "This method failed its check, against internal photoemission from one group on 12 channels and photoemission from seven groups on silicon. Between channels, a change in the insulator's conduction edge over the channel's valence edge was 0.68 eV off (root mean square), where 0.5 was allowed and predicting no change gives 0.70. A change of insulator was 0.69 eV off for electrons, against 0.64, and 0.87 for holes, against 0.92. Without silica, both were about twice as far off as predicting no change. Against internal photoemission, the conduction edges of insulators other than silica lay 0.5 eV too low on silicon, on average, and 0.5 eV too high on germanium. Barriers for holes were 0.7 eV too high on average, and Al₂O₃'s and HfO₂'s on silicon 0.9 to 2.3 eV too high. Nine of the alloy channels weren't compared, SiGe among them. The channel's gap, which the barrier for electrons subtracts, is unchecked, as are the density, the permittivity and the bonds.", "properties": {}}, "caveats": ["The potential feels no long-range field, and it sets where the ions near the interface end up, and so the interface's dipole. Melting eight pairs again in r²SCAN moved their mean barriers by up to 0.7 eV, and the standard errors leave that out.", "A stack has a gap if r²SCAN gives it over 0.3 eV at its one k-point. The others are averaged in, and the mean is unsound if they are the majority.", "By our own rule, a cell is partly crystallised if its cations' strongest Bragg peak is over half a perfect crystal's. Glassy ones have 0.15 to 0.4 of it, and some lie between.", "The hybrid's gaps of these glasses can miss those of real films by about 2 eV either way. Silica's is 9.9 eV against a measured 8.9 (Afanas'ev and Stesmans, 2000)."], "this_stack": {"electron_barrier_ev": 1.522, "hole_barrier_ev": 2.834, "r2scan_gap_at_one_k_point_ev": 1.754}, "mean_of_all_stacks": {"electron_barrier_ev": 1.447, "hole_barrier_ev": 2.91, "percent_with_a_gap": 100.0}, "partly_crystallised": false, "strongest_bragg_peak_of_the_cations": 0.223, "mean_atom_of_the_channel_faces": {"bonds_to_insulator_anions": 2.25, "bonds_to_insulator_cations": 0.125, "bonds_along_the_face": 0.0, "share_with_under_four_bonds": 0.062}, "largest_force_left_ev_angstrom": 0.103, "quench_ps": 13.8, "structure_from_learned_potential": {"lattice_angstrom": [[11.771, 0.0, 0.0], [0.0, 11.771, 0.0], [0.0, 0.0, 31.517]], "sites_fractional": [["Al", 0.9891, 0.9958, 0.4625], ["In", 0.2071, 0.2037, 0.4609], ["Al", 0.0151, 0.5326, 0.4744], ["In", 0.2446, 0.7342, 0.4651], ["Al", 0.5015, 0.0081, 0.4648], ["In", 0.7217, 0.2142, 0.4625], ["Al", 0.5168, 0.5087, 0.4839], ["In", 0.7701, 0.7773, 0.4653], ["As", 0.1051, 0.3781, 0.4255], ["As", 0.3803, 0.1245, 0.4179], ["As", 0.113, 0.8686, 0.4198], ["As", 0.3966, 0.6184, 0.4237], ["As", 0.6046, 0.3737, 0.4246], ["As", 0.8821, 0.1249, 0.4164], ["As", 0.6113, 0.8742, 0.42], ["As", 0.8886, 0.6295, 0.4215], ["Al", 0.9986, 0.2553, 0.3738], ["In", 0.2465, 0.9942, 0.3727], ["Al", 0.9993, 0.7489, 0.3726], ["In", 0.252, 0.498, 0.3768], ["Al", 0.4984, 0.2534, 0.3739], ["In", 0.7468, 0.9961, 0.372], ["Al", 0.4968, 0.7464, 0.3742], ["In", 0.7465, 0.4956, 0.3769], ["As", 0.1142, 0.125, 0.3268], ["As", 0.3858, 0.375, 0.3268], ["As", 0.1142, 0.625, 0.3268], ["As", 0.3858, 0.875, 0.3268], ["As", 0.6142, 0.125, 0.3268], ["As", 0.8858, 0.375, 0.3268], ["As", 0.6142, 0.625, 0.3268], ["As", 0.8858, 0.875, 0.3268], ["Al", 0.0, 0.0, 0.2801], ["In", 0.25, 0.25, 0.2801], ["Al", 0.0, 0.5, 0.2801], ["In", 0.25, 0.75, 0.2801], ["Al", 0.5, 0.0, 0.2801], ["In", 0.75, 0.25, 0.2801], ["Al", 0.5, 0.5, 0.2801], ["In", 0.75, 0.75, 0.2801], ["As", 0.1142, 0.375, 0.2334], ["As", 0.3858, 0.125, 0.2334], ["As", 0.1142, 0.875, 0.2334], ["As", 0.3858, 0.625, 0.2334], ["As", 0.6142, 0.375, 0.2334], ["As", 0.8858, 0.125, 0.2334], ["As", 0.6142, 0.875, 0.2334], ["As", 0.8858, 0.625, 0.2334], ["Al", 0.0, 0.25, 0.1867], ["In", 0.25, 0.0, 0.1867], ["Al", 0.0, 0.75, 0.1867], ["In", 0.25, 0.5, 0.1867], ["Al", 0.5, 0.25, 0.1867], ["In", 0.75, 0.0, 0.1867], ["Al", 0.5, 0.75, 0.1867], ["In", 0.75, 0.5, 0.1867], ["As", 0.1142, 0.125, 0.1401], ["As", 0.3858, 0.375, 0.1401], ["As", 0.1142, 0.625, 0.1401], ["As", 0.3858, 0.875, 0.1401], ["As", 0.6142, 0.125, 0.1401], ["As", 0.8858, 0.375, 0.1401], ["As", 0.6142, 0.625, 0.1401], ["As", 0.8858, 0.875, 0.1401], ["Al", 0.9938, 0.003, 0.0923], ["In", 0.2681, 0.2318, 0.0972], ["Al", 0.9963, 0.5024, 0.0951], ["In", 0.2525, 0.7478, 0.0902], ["Al", 0.5075, 0.9894, 0.0946], ["In", 0.7565, 0.2485, 0.0883], ["Al", 0.5117, 0.4966, 0.0914], ["In", 0.762, 0.7391, 0.0928], ["As", 0.1273, 0.3712, 0.0614], ["As", 0.4061, 0.1163, 0.0465], ["As", 0.1052, 0.8738, 0.043], ["As", 0.4025, 0.6275, 0.0436], ["As", 0.6239, 0.3794, 0.0389], ["As", 0.9079, 0.1345, 0.0421], ["As", 0.6263, 0.8692, 0.0493], ["As", 0.9045, 0.6284, 0.043], ["Al", 0.0818, 0.2873, 0.9935], ["In", 0.2219, 0.0387, 0.0134], ["Al", 0.9876, 0.787, 0.9846], ["In", 0.2922, 0.4537, 0.016], ["Al", 0.5111, 0.2416, 0.9912], ["In", 0.7542, 0.0096, 0.0062], ["Al", 0.5422, 0.735, 0.9982], ["In", 0.759, 0.5216, 0.9936], ["O", 0.8493, 0.5654, 0.8056], ["Hf", 0.8995, 0.394, 0.7821], ["Hf", 0.6195, 0.6512, 0.5603], ["O", 0.5082, 0.2542, 0.5601], ["O", 0.1678, 0.5714, 0.9014], ["O", 0.9473, 0.1608, 0.882], ["O", 0.2181, 0.982, 0.574], ["Hf", 0.0165, 0.6574, 0.7939], ["O", 0.064, 0.3224, 0.6497], ["Hf", 0.7488, 0.659, 0.761], ["O", 0.8758, 0.2132, 0.7963], ["O", 0.3809, 0.3239, 0.9855], ["O", 0.7388, 0.9965, 0.6916], ["Ga", 0.6229, 0.6614, 0.9093], ["Hf", 0.2487, 0.7942, 0.8066], ["O", 0.4254, 0.3356, 0.6516], ["Ga", 0.5755, 0.1105, 0.5512], ["O", 0.2702, 0.3661, 0.8056], ["O", 0.0808, 0.8977, 0.6879], ["Hf", 0.4604, 0.042, 0.6474], ["O", 0.7226, 0.0723, 0.564], ["O", 0.5738, 0.8998, 0.6561], ["Hf", 0.5854, 0.9308, 0.7298], ["Ga", 0.388, 0.527, 0.5584], ["O", 0.3197, 0.2434, 0.7418], ["Hf", 0.6605, 0.3631, 0.8554], ["O", 0.3594, 0.8797, 0.6284], ["Hf", 0.4243, 0.8623, 0.9059], ["Hf", 0.1281, 0.6896, 0.559], ["O", 0.2728, 0.0819, 0.9064], ["Hf", 0.0935, 0.9595, 0.7492], ["O", 0.7497, 0.01, 0.9366], ["O", 0.1753, 0.1788, 0.9764], ["O", 0.3199, 0.5532, 0.7158], ["O", 0.5804, 0.6302, 0.7712], ["O", 0.5014, 0.7756, 0.5766], ["O", 0.9774, 0.6777, 0.8602], ["Hf", 0.3042, 0.2388, 0.9332], ["O", 0.5419, 0.907, 0.7949], ["O", 0.2892, 0.623, 0.5881], ["O", 0.2379, 0.9568, 0.7801], ["Ga", 0.5438, 0.7526, 0.8147], ["O", 0.6653, 0.532, 0.8781], ["Ga", 0.7129, 0.1405, 0.6714], ["O", 0.8342, 0.9023, 0.613], ["O", 0.7207, 0.0124, 0.7742], ["O", 0.5097, 0.0619, 0.7071], ["O", 0.5918, 0.1049, 0.4913], ["O", 0.1525, 0.8681, 0.8533], ["O", 0.9166, 0.49, 0.653], ["O", 0.9471, 0.0494, 0.5555], ["O", 0.5395, 0.1648, 0.7811], ["Hf", 0.2371, 0.0359, 0.8482], ["Hf", 0.1606, 0.2652, 0.7686], ["Hf", 0.815, 0.8942, 0.802], ["O", 0.993, 0.7886, 0.5549], ["O", 0.3684, 0.9171, 0.8451], ["O", 0.4916, 0.3944, 0.7395], ["O", 0.8104, 0.2672, 0.5171], ["Hf", 0.1091, 0.1085, 0.5547], ["O", 0.5907, 0.1688, 0.6363], ["O", 0.478, 0.2069, 0.9332], ["Hf", 0.7831, 0.4347, 0.5383], ["O", 0.1233, 0.139, 0.8172], ["Hf", 0.1309, 0.394, 0.5956], ["O", 0.9652, 0.9866, 0.7901], ["O", 0.7486, 0.5217, 0.7226], ["O", 0.6305, 0.1471, 0.9837], ["Hf", 0.373, 0.8873, 0.557], ["O", 0.1452, 0.766, 0.6241], ["O", 0.9645, 0.3303, 0.9633], ["O", 0.7596, 0.5546, 0.5851], ["O", 0.9948, 0.5323, 0.7518], ["O", 0.707, 0.7596, 0.8153], ["Hf", 0.4448, 0.6596, 0.7335], ["O", 0.2175, 0.4631, 0.6502], ["O", 0.7676, 0.7254, 0.9019], ["Hf", 0.7709, 0.56, 0.6501], ["O", 0.0335, 0.4112, 0.888], ["Ga", 0.3697, 0.2943, 0.5377], ["O", 0.4093, 0.4212, 0.5062], ["O", 0.4262, 0.6628, 0.6646], ["O", 0.011, 0.8548, 0.9292], ["O", 0.6584, 0.7029, 0.6315], ["O", 0.4566, 0.82, 0.7229], ["O", 0.7354, 0.3242, 0.5886], ["O", 0.4224, 0.9329, 0.5006], ["Hf", 0.005, 0.1854, 0.673], ["O", 0.8525, 0.1717, 0.6434], ["O", 0.7041, 0.2419, 0.7182], ["O", 0.7221, 0.2853, 0.9115], ["O", 0.1071, 0.6329, 0.6872], ["O", 0.894, 0.7657, 0.7703], ["O", 0.5337, 0.0026, 0.8913], ["O", 0.2889, 0.3943, 0.5721], ["Hf", 0.1237, 0.7437, 0.9004], ["Hf", 0.258, 0.6261, 0.6518], ["Hf", 0.6335, 0.13, 0.919], ["O", 0.8387, 0.4007, 0.8542], ["Hf", 0.1749, 0.4484, 0.8522], ["O", 0.5021, 0.3709, 0.8397], ["O", 0.0901, 0.0799, 0.49], ["O", 0.4703, 0.0261, 0.5799], ["Hf", 0.8388, 0.5778, 0.8728], ["O", 0.6217, 0.6333, 0.9673], ["O", 0.9504, 0.3272, 0.7249], ["Hf", 0.8638, 0.8894, 0.5522], ["O", 0.3928, 0.71, 0.7944], ["O", 0.8688, 0.5151, 0.9327], ["Hf", 0.8426, 0.8762, 0.9172], ["O", 0.1206, 0.6204, 0.4962], ["O", 0.2551, 0.1954, 0.5259], ["O", 0.2627, 0.3439, 0.8893], ["O", 0.2529, 0.7838, 0.5291], ["O", 0.5182, 0.7388, 0.8752], ["Ga", 0.0265, 0.7543, 0.6664], ["O", 0.2764, 0.7943, 0.9186], ["O", 0.1684, 0.404, 0.9689], ["O", 0.0564, 0.3732, 0.8074], ["O", 0.3653, 0.142, 0.8273], ["O", 0.4963, 0.8252, 0.9592], ["O", 0.8808, 0.9145, 0.4859], ["Hf", 0.7108, 0.1829, 0.779], ["O", 0.0574, 0.6689, 0.9602], ["Hf", 0.8391, 0.1854, 0.5744], ["O", 0.7337, 0.7686, 0.5326], ["O", 0.6515, 0.4317, 0.6617], ["O", 0.7002, 0.7899, 0.7226], ["O", 0.8499, 0.8452, 0.9821], ["O", 0.087, 0.1258, 0.7269], ["Hf", 0.5071, 0.0468, 0.8293], ["O", 0.0716, 0.5402, 0.5814], ["Hf", 0.7468, 0.8435, 0.6592], ["O", 0.4787, 0.6226, 0.5202], ["Hf", 0.0431, 0.4662, 0.6938], ["Ga", 0.4949, 0.7765, 0.6354], ["O", 0.5257, 0.5001, 0.5875], ["O", 0.659, 0.5178, 0.5087], ["O", 0.0384, 0.2626, 0.5679], ["Ga", 0.6445, 0.3954, 0.7207], ["O", 0.0817, 0.088, 0.6283], ["O", 0.9213, 0.4826, 0.5112], ["Hf", 0.8984, 0.3041, 0.9051], ["Hf", 0.197, 0.9565, 0.6378], ["Ga", 0.9676, 0.1169, 0.8274], ["O", 0.1744, 0.6267, 0.8212], ["O", 0.6471, 0.1662, 0.8491], ["Hf", 0.3372, 0.3828, 0.701], ["O", 0.2991, 0.0714, 0.6606], ["O", 0.1691, 0.3757, 0.7218], ["O", 0.115, 0.7828, 0.7662], ["O", 0.7083, 0.3599, 0.7899], ["Hf", 0.0514, 0.5023, 0.9425], ["Hf", 0.564, 0.3449, 0.6156], ["O", 0.8438, 0.9442, 0.859], ["O", 0.8733, 0.7189, 0.6674], ["Hf", 0.4256, 0.2934, 0.792]]}, "structure_after_r2scan": {"lattice_angstrom": [[11.771, 0.0, 0.0], [0.0, 11.771, 0.0], [0.0, 0.0, 31.517]], "sites_fractional": [["Al", 0.9874, 0.9984, 0.462], ["In", 0.2056, 0.2057, 0.4604], ["Al", 0.0138, 0.5337, 0.4751], ["In", 0.2433, 0.7359, 0.4654], ["Al", 0.5006, 0.0115, 0.4639], ["In", 0.7202, 0.2185, 0.4621], ["Al", 0.5141, 0.5158, 0.4835], ["In", 0.77, 0.7798, 0.4653], ["As", 0.1037, 0.3796, 0.4256], ["As", 0.3787, 0.1284, 0.4177], ["As", 0.1123, 0.8698, 0.4201], ["As", 0.3959, 0.622, 0.4236], ["As", 0.6029, 0.3769, 0.4243], ["As", 0.8804, 0.1281, 0.4166], ["As", 0.6111, 0.8752, 0.4202], ["As", 0.8884, 0.6315, 0.4221], ["Al", 0.9988, 0.2558, 0.3736], ["In", 0.2471, 0.9946, 0.3729], ["Al", 0.9995, 0.7496, 0.3727], ["In", 0.2521, 0.4983, 0.377], ["Al", 0.4989, 0.2542, 0.3735], ["In", 0.7474, 0.9967, 0.3722], ["Al", 0.4974, 0.748, 0.3738], ["In", 0.7476, 0.4965, 0.377], ["As", 0.1142, 0.125, 0.3268], ["As", 0.3858, 0.375, 0.3268], ["As", 0.1142, 0.625, 0.3268], ["As", 0.3858, 0.875, 0.3268], ["As", 0.6142, 0.125, 0.3268], ["As", 0.8858, 0.375, 0.3268], ["As", 0.6142, 0.625, 0.3268], ["As", 0.8858, 0.875, 0.3268], ["Al", 0.0, 0.0, 0.2801], ["In", 0.25, 0.25, 0.2801], ["Al", 0.0, 0.5, 0.2801], ["In", 0.25, 0.75, 0.2801], ["Al", 0.5, 0.0, 0.2801], ["In", 0.75, 0.25, 0.2801], ["Al", 0.5, 0.5, 0.2801], ["In", 0.75, 0.75, 0.2801], ["As", 0.1142, 0.375, 0.2334], ["As", 0.3858, 0.125, 0.2334], ["As", 0.1142, 0.875, 0.2334], ["As", 0.3858, 0.625, 0.2334], ["As", 0.6142, 0.375, 0.2334], ["As", 0.8858, 0.125, 0.2334], ["As", 0.6142, 0.875, 0.2334], ["As", 0.8858, 0.625, 0.2334], ["Al", 0.0, 0.25, 0.1867], ["In", 0.25, 0.0, 0.1867], ["Al", 0.0, 0.75, 0.1867], ["In", 0.25, 0.5, 0.1867], ["Al", 0.5, 0.25, 0.1867], ["In", 0.75, 0.0, 0.1867], ["Al", 0.5, 0.75, 0.1867], ["In", 0.75, 0.5, 0.1867], ["As", 0.1142, 0.125, 0.1401], ["As", 0.3858, 0.375, 0.1401], ["As", 0.1142, 0.625, 0.1401], ["As", 0.3858, 0.875, 0.1401], ["As", 0.6142, 0.125, 0.1401], ["As", 0.8858, 0.375, 0.1401], ["As", 0.6142, 0.625, 0.1401], ["As", 0.8858, 0.875, 0.1401], ["Al", 0.9923, 0.0034, 0.0921], ["In", 0.2658, 0.2337, 0.0976], ["Al", 0.9945, 0.5038, 0.0943], ["In", 0.2506, 0.7478, 0.0909], ["Al", 0.5063, 0.9908, 0.0943], ["In", 0.7552, 0.251, 0.0884], ["Al", 0.5068, 0.5001, 0.091], ["In", 0.7586, 0.7429, 0.0923], ["As", 0.1216, 0.3679, 0.0619], ["As", 0.4014, 0.1174, 0.0464], ["As", 0.0989, 0.8672, 0.0433], ["As", 0.3947, 0.6284, 0.0428], ["As", 0.6182, 0.3819, 0.039], ["As", 0.9053, 0.1363, 0.0421], ["As", 0.6218, 0.8709, 0.0478], ["As", 0.9009, 0.6317, 0.0416], ["Al", 0.0693, 0.2855, 0.9944], ["In", 0.2177, 0.0316, 0.016], ["Al", 0.986, 0.7899, 0.981], ["In", 0.2834, 0.4525, 0.0155], ["Al", 0.507, 0.2411, 0.9919], ["In", 0.7507, 0.0122, 0.0057], ["Al", 0.5226, 0.7482, 0.9967], ["In", 0.7433, 0.5344, 0.9943], ["O", 0.8312, 0.5751, 0.8071], ["Hf", 0.8842, 0.4069, 0.7875], ["Hf", 0.6159, 0.6584, 0.5601], ["O", 0.5046, 0.2608, 0.5594], ["O", 0.1538, 0.5582, 0.8986], ["O", 0.9234, 0.1682, 0.8847], ["O", 0.2155, 0.9867, 0.5727], ["Hf", 0.0074, 0.6754, 0.7956], ["O", 0.0638, 0.33, 0.6537], ["Hf", 0.7374, 0.67, 0.7618], ["O", 0.8607, 0.224, 0.7994], ["O", 0.3738, 0.3225, 0.985], ["O", 0.7373, 0.0059, 0.6908], ["Ga", 0.6035, 0.6778, 0.9078], ["Hf", 0.2395, 0.8189, 0.8086], ["O", 0.4226, 0.3376, 0.6515], ["Ga", 0.5726, 0.1175, 0.5501], ["O", 0.2523, 0.3667, 0.8078], ["O", 0.0766, 0.9067, 0.6869], ["Hf", 0.458, 0.0514, 0.6459], ["O", 0.7192, 0.0784, 0.5633], ["O", 0.5715, 0.9103, 0.6545], ["Hf", 0.5803, 0.9426, 0.7291], ["Ga", 0.3842, 0.533, 0.5575], ["O", 0.2993, 0.2548, 0.7412], ["Hf", 0.6423, 0.3738, 0.8556], ["O", 0.3572, 0.8872, 0.6272], ["Hf", 0.3969, 0.8913, 0.9082], ["Hf", 0.125, 0.6937, 0.559], ["O", 0.2874, 0.0516, 0.9118], ["Hf", 0.0818, 0.9719, 0.7487], ["O", 0.7449, 0.0146, 0.936], ["O", 0.1637, 0.1735, 0.9785], ["O", 0.3196, 0.5628, 0.7147], ["O", 0.5691, 0.6446, 0.7715], ["O", 0.4991, 0.7833, 0.5759], ["O", 0.9578, 0.6867, 0.8604], ["Hf", 0.2985, 0.2177, 0.9386], ["O", 0.5314, 0.9187, 0.7934], ["O", 0.2871, 0.6291, 0.5878], ["O", 0.2209, 0.9833, 0.7822], ["Ga", 0.5304, 0.7682, 0.816], ["O", 0.6465, 0.5447, 0.8778], ["Ga", 0.7093, 0.1507, 0.6717], ["O", 0.834, 0.9079, 0.6129], ["O", 0.7106, 0.0249, 0.7737], ["O", 0.5102, 0.075, 0.705], ["O", 0.59, 0.109, 0.4905], ["O", 0.1396, 0.896, 0.8549], ["O", 0.9059, 0.4913, 0.656], ["O", 0.9437, 0.0557, 0.5542], ["O", 0.5256, 0.1717, 0.7808], ["Hf", 0.2221, 0.0525, 0.8491], ["Hf", 0.1328, 0.2845, 0.7658], ["Hf", 0.8041, 0.9065, 0.8019], ["O", 0.9907, 0.7942, 0.555], ["O", 0.3569, 0.9327, 0.8433], ["O", 0.4818, 0.3973, 0.7393], ["O", 0.8065, 0.2742, 0.5167], ["Hf", 0.1066, 0.1144, 0.5538], ["O", 0.5903, 0.1765, 0.6349], ["O", 0.4716, 0.1997, 0.9353], ["Hf", 0.7791, 0.442, 0.5382], ["O", 0.1051, 0.1577, 0.8205], ["Hf", 0.1291, 0.3999, 0.5979], ["O", 0.9527, 0.0006, 0.7882], ["O", 0.7351, 0.5324, 0.7232], ["O", 0.6284, 0.1502, 0.9838], ["Hf", 0.3704, 0.8936, 0.5556], ["O", 0.1433, 0.7718, 0.6242], ["O", 0.948, 0.334, 0.9671], ["O", 0.7551, 0.5606, 0.5854], ["O", 0.9809, 0.5496, 0.7543], ["O", 0.695, 0.7734, 0.8153], ["Hf", 0.4349, 0.6758, 0.734], ["O", 0.2249, 0.4662, 0.6492], ["O", 0.7527, 0.7364, 0.9022], ["Hf", 0.7638, 0.5669, 0.6502], ["O", 0.0188, 0.3972, 0.8927], ["Ga", 0.3657, 0.301, 0.5368], ["O", 0.4074, 0.4278, 0.5059], ["O", 0.4213, 0.674, 0.6641], ["O", 0.0059, 0.8549, 0.9267], ["O", 0.6544, 0.7111, 0.6317], ["O", 0.4493, 0.835, 0.7204], ["O", 0.7319, 0.3312, 0.5881], ["O", 0.4202, 0.9363, 0.4993], ["Hf", 0.0056, 0.1845, 0.6687], ["O", 0.8492, 0.1803, 0.6428], ["O", 0.6991, 0.253, 0.7185], ["O", 0.6998, 0.2973, 0.9127], ["O", 0.1019, 0.6374, 0.6867], ["O", 0.8841, 0.7769, 0.772], ["O", 0.5314, 0.0093, 0.8893], ["O", 0.2829, 0.3997, 0.5709], ["Hf", 0.1156, 0.7394, 0.895], ["Hf", 0.2555, 0.6303, 0.6515], ["Hf", 0.6276, 0.1336, 0.9185], ["O", 0.8241, 0.4096, 0.8566], ["Hf", 0.1609, 0.4198, 0.8591], ["O", 0.4853, 0.3785, 0.8385], ["O", 0.0877, 0.0839, 0.4891], ["O", 0.4664, 0.0343, 0.5786], ["Hf", 0.8193, 0.588, 0.8737], ["O", 0.6044, 0.6493, 0.9658], ["O", 0.9619, 0.3368, 0.7342], ["Hf", 0.8617, 0.895, 0.552], ["O", 0.3791, 0.7287, 0.7933], ["O", 0.8566, 0.5205, 0.9325], ["Hf", 0.8377, 0.8818, 0.9162], ["O", 0.1194, 0.6216, 0.4971], ["O", 0.2525, 0.1998, 0.5255], ["O", 0.2365, 0.2984, 0.8916], ["O", 0.25, 0.7884, 0.5291], ["O", 0.5043, 0.7627, 0.8756], ["Ga", 0.0234, 0.7617, 0.6663], ["O", 0.2694, 0.7844, 0.9107], ["O", 0.1548, 0.4042, 0.9698], ["O", 0.0411, 0.3888, 0.8115], ["O", 0.3546, 0.1539, 0.8298], ["O", 0.4649, 0.8439, 0.9616], ["O", 0.8793, 0.9173, 0.4856], ["Hf", 0.6973, 0.1944, 0.7801], ["O", 0.055, 0.6701, 0.9571], ["Hf", 0.8349, 0.1917, 0.5733], ["O", 0.7313, 0.7743, 0.5327], ["O", 0.6444, 0.4392, 0.6614], ["O", 0.6959, 0.8021, 0.7226], ["O", 0.8489, 0.8505, 0.9808], ["O", 0.0771, 0.1366, 0.7251], ["Hf", 0.4951, 0.0556, 0.8291], ["O", 0.07, 0.5466, 0.5847], ["Hf", 0.7434, 0.8521, 0.659], ["O", 0.4758, 0.6295, 0.5199], ["Hf", 0.0308, 0.477, 0.6981], ["Ga", 0.4914, 0.7858, 0.6349], ["O", 0.5211, 0.5065, 0.5873], ["O", 0.6564, 0.5248, 0.508], ["O", 0.0367, 0.2675, 0.5701], ["Ga", 0.6342, 0.4039, 0.7205], ["O", 0.0809, 0.0914, 0.6254], ["O", 0.9205, 0.4867, 0.5127], ["Hf", 0.8764, 0.31, 0.9092], ["Hf", 0.1969, 0.9595, 0.6363], ["Ga", 0.9508, 0.1242, 0.83], ["O", 0.1584, 0.6765, 0.83], ["O", 0.6368, 0.1796, 0.8483], ["Hf", 0.332, 0.3907, 0.7005], ["O", 0.2958, 0.0778, 0.659], ["O", 0.1674, 0.4077, 0.7257], ["O", 0.1067, 0.7995, 0.766], ["O", 0.6955, 0.3716, 0.7909], ["Hf", 0.0379, 0.5022, 0.9437], ["Hf", 0.5593, 0.351, 0.6151], ["O", 0.8407, 0.9551, 0.8583], ["O", 0.8699, 0.7258, 0.6679], ["Hf", 0.4067, 0.2961, 0.7916]]}, "definitions": "The barrier for holes is the channel's valence edge less the insulator's, and that for electrons is the insulator's conduction edge less the channel's. By our own rule, the glass's valence edge passes over one filled level for every 20 anions, which in oxides usually puts it 0.2 to 0.7 eV under the highest, and with nitrogen can put it further. Its conduction edge passes over up to as many empty levels that are spread over fewer than ten atoms.", "run_times": ["r²SCAN and HSE06 on the channel's crystal in our DFT code (8 atoms): 322 s on 16 vCPUs (Intel Xeon).", "melt, quench and vibrations of the glass with PET-MAD, 6 runs (116 atoms): 2,748 to 3,529 s each on 4 vCPUs (AMD EPYC).", "r²SCAN relaxation of the glass in our DFT code, 6 runs (116 atoms): 183 to 1,103 s each on 16 vCPUs (AMD EPYC).", "levels of the glass in our DFT code, once with HSE06 and twice with dielectric-dependent PBE0, 6 runs (116 atoms): 951 to 1,694 s each on 16 vCPUs (AMD EPYC).", "melt and quench of the insulator on the channel with PET-MAD, 10 runs (245 atoms): 1,240 to 1,692 s each on 16 vCPUs (AMD EPYC).", "r²SCAN relaxation of the stack in our DFT code, 10 runs (245 atoms): 242 to 1,433 s each on 16 vCPUs (AMD EPYC, Intel Xeon)."]}